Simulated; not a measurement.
{"formula": "SrGe2", "space_group": "P-3m1", "property": "the gap and the moments in HISS, a hybrid with two range separations", "method": {"name": "a middle-range hybrid, starting from the crystal as relaxed in r²SCAN", "program": "dft", "run_in": "HISS", "in_general": "HISS has exact exchange only at middle range (Lucero et al., 2012). Spin–orbit coupling and zero-point motion are left out. Allowing for those, in our tests it usually beat HSE06 in main-group semiconductors above 1.5 eV (tetrahedral ones mostly within 0.3), copper and silver halides, and wide-gap ionic crystals, though there it stays too narrow. Narrower gaps were too wide, and transition-metal oxides' by up to 3 eV. The DFT code gives the levels and the moments, and our own scripts find the band edges among them.", "caveats": ["The authors of HISS fitted its three parameters partly to the band gaps of a small set of solids, and this crystal may have been among them."]}, "notes": ["The DFT code calculated the crystal as relaxed in r²SCAN, with no atom moved, in HISS, which has exact exchange only at middle range, on PBE: at most 36%, where two electrons are 0.8 Å apart, and none where they meet or are far apart."], "values": {"band_gap_by_HISS_in_eV": 0, "excess_of_the_least_direct_gap_over_the_band_gap_by_HISS_in_eV": null}, "structure": {"cell": {"a": 4.124, "c": 5.166}, "sites": [["Sr", "1a", 0, 0, 0], ["Ge", "2d", "1/3", "2/3", 0.4046]], "relaxed_in": "r²SCAN", "starting_structure": "a measured one from the Crystallography Open Database"}, "notes_on_the_results": {"notes": ["Band gap (HISS): none, as the valence and conduction bands overlap, by at least 0.27 eV.", "Band gap (r²SCAN): none, as the valence and conduction bands overlap, by at least 0.37 eV. The density of states at the Fermi level, averaged over about 0.1 eV, is 0.09 per eV per atom."]}, "run_times": {"this_calculation": ["HISS single point with band energies (3 atoms, 243 k-points, bands at 4 k-points): 29 s on 16 vCPUs (Intel Xeon)."]}}